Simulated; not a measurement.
{"formula": "NaC4H4ON7·H2O", "space_group": "P2_1/c", "property": "a calculation that gave no result", "of": {"calculation": "the study of doping limits"}, "method": {"name": "the study of doping limits, for the crystal as relaxed in r²SCAN+rVV10", "program": "VASP 6.6.1"}, "notes": ["The remaining notes are on the crystal's structure and ground state.", "The gap in r²SCAN+rVV10 is typically 20 to 30% too narrow, by our tests."], "structure": {"cell": {"a": 7.972, "b": 6.94, "c": 14.892, "beta": 114.51}, "sites": [["Na", "4e", 0.1019, 0.2459, 0.0211], ["C", "4e", 0.2726, 0.1119, 0.87], ["C", "4e", 0.3309, 0.6735, 0.9516], ["C", "4e", 0.3659, 0.0028, 0.7351], ["C", "4e", 0.4754, 0.7356, 0.5356], ["O", "4e", 0.1113, 0.9475, 0.1077], ["O", "4e", 0.3429, 0.1375, 0.6618], ["N", "4e", 0.074, 0.5557, 0.8543], ["N", "4e", 0.1619, 0.6301, 0.9447], ["N", "4e", 0.1846, 0.5544, 0.8092], ["N", "4e", 0.3512, 0.1991, 0.9567], ["N", "4e", 0.3477, 0.6283, 0.8686], ["N", "4e", 0.3915, 0.0951, 0.8283], ["N", "4e", 0.4458, 0.6742, 0.6121], ["H", "4e", 0.1357, 0.5369, 0.6776], ["H", "4e", 0.1328, 0.0606, 0.8349], ["H", "4e", 0.2283, 0.6045, 0.6104], ["H", "4e", 0.2429, 0.5859, 0.2145], ["H", "4e", 0.4584, 0.1389, 0.6507], ["H", "4e", 0.4874, 0.5866, 0.2509]], "relaxed_in": "r²SCAN+rVV10", "starting_structure": "a measured one from the Crystallography Open Database"}, "ground_state": {"method": "r²SCAN+rVV10", "program": "our DFT code", "energy_above_hull_meV_per_atom": 222, "magnetic_order": "none"}, "notes_on_the_results": {"notes": ["It was stopped before it finished."]}, "run_times": {"this_calculation": ["Our DFT code, r²SCAN single point, 2 runs (80 atoms): 11 s (18 k-points) and 20 s (60 k-points) on 16 vCPUs (AMD EPYC).", "Our DFT code, r²SCAN single point with band energies, 7 runs (80 atoms): from 12 s (18 k-points, bands at 10 k-points) to 35 s (18 k-points, bands at 67 k-points) on 16 vCPUs (AMD EPYC), summing to 2.5 min.", "Our DFT code, HSE06 single point with band energies (80 atoms, 8 k-points, bands at 3 k-points): 3.2 min on 32 vCPUs (AMD EPYC).", "Our DFT code, r²SCAN DFPT Γ-point phonons, permittivity and Born charges with their ground state (80 atoms, 18 k-points, further k-points of its own for the field's response): 5.9 min on 16 vCPUs (AMD EPYC).", "Our DFT code, r²SCAN DFPT permittivity and Born charges with their ground state (80 atoms, 18 k-points, further k-points of its own for the field's response): 30 s on 16 vCPUs (AMD EPYC).", "Our DFT code, RPA@r²SCAN dielectric matrix at one q-point with its ground state (80 atoms, 2 k-points, 3,127 empty bands, 100 eV screening cutoff): 5.1 min on 16 vCPUs (AMD EPYC).", "pydefect, finite-size charge corrections, 472 runs: 2 to 4 s each on 4 vCPUs, summing to 24 min.", "Our DFT code, DD-RSH-CAM single point (80 atoms, 8 k-points): 3.0 min on 32 vCPUs (AMD EPYC).", "Our DFT code, DD-RSH-CAM's screened stand-in single point with band energies (80 atoms, 8 k-points, bands at 3 k-points): 2.7 min on 32 vCPUs (AMD EPYC)."]}}